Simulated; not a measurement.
{"formula": "Nb13Rh3", "space_group": "Amm2", "property": "optical response and colour of a metal", "method": {"name": "r²SCAN", "program": "dft", "known_error": "In our tests on 21 metals, its reflectance near 633 nm missed the measured one by 4 percentage points in the median, but by 19 to 28 in copper, TiN and AuAl₂, and in an earlier test by 38 in VN."}, "notes": ["The spectrum is that of independent particles, without local fields or spin–orbit coupling. The free electrons' damping isn't calculated, but taken as 0.1 eV. The transitions between bands are smeared by 0.1 eV, and their lifetimes, which would smooth peaks and dips, are left out.", "A reflectance is a flat surface's at normal incidence, and the colour is that of its mirror reflection in daylight. They and ε are means over polarisations. The film is free-standing and has that mean ε, and the sunlight is AM1.5G. The sphere is far smaller than the wavelength, and a value for a range is a mean over photon energy.", "The lowest plasmon is taken as the first energy at which ε₁ rises through zero with an ε₂ under 2, or under 5 if that zero is sharp. The strongest peak of energy loss can lie far higher. Over 8 eV ε₁ often grazes zero, so the plasmon can be many eV wide, and another zero could have counted. Its energy hasn't been tested against measurement."], "values": {"unscreened_plasma_energy_of_free_electrons_eV": 4.41, "least_unscreened_plasma_energy_over_polarisations_eV": 4.18, "polarisation_of_plasmon_and_onset": "along b", "lowest_plasmon_eV": 10.54, "interband_onset_eV": null, "reflectance_percent": {"450 nm": 60, "550 nm": 65, "633 nm": 68, "650 nm": 68}, "permittivity_at_633_nm": {"ε1": -12, "ε2": 32}, "interband_ε2": {"0.5 eV": 139, "0.75 eV": 92, "1 eV": 68, "1.25 eV": 53, "1.5 eV": 41, "2 eV": 31, "3 eV": 18, "5 eV": 15}, "plasmonic_quality_−ε1/ε2_at_633_nm": 0.37, "colour_CIELAB": {"L*": 85, "a*": 0, "b*": 4, "C*": 4}, "sunlight_absorbed_by_an_opaque_piece_percent": 30, "daylight_through_a_10_nm_film_percent": 15, "width_of_hyperbolic_range_eV": 0.0, "absorption_of_a_small_sphere_in_water_um2_per_um3": {"400 to 700 nm": 11, "700 to 1350 nm": 2.9}, "mean_interband_ε2_from_800_to_2500_nm": 73}, "structure": {"cell": {"a": 6.545, "b": 9.204, "c": 9.118}, "sites": [["Nb", "2a", 0, 0, 0], ["Nb", "2a", 0, 0, 0.493], ["Nb", "2b", 0.5, 0, 0.4971], ["Nb", "4c", 0.251, 0, 0.7456], ["Nb", "4d", 0, 0.2495, 0.7463], ["Nb", "4e", 0.5, 0.2397, 0.2433], ["Nb", "8f", 0.2514, 0.2468, 0.997], ["Rh", "2b", 0.5, 0, 0.9801], ["Rh", "4c", 0.2461, 0, 0.2525]], "relaxed_in": "r²SCAN", "starting_structure": "a calculated one from the Alexandria database"}, "ground_state": {"method": "r²SCAN", "program": "dft", "energy_above_hull_meV_per_atom": 43, "magnetic_order": "none"}, "notes_on_the_results": {"notes": ["The free electrons' plasma energy is 4.41 eV (4.3 along a, 4.7 along b and 4.2 along c). The plasmon is given for light polarised along b, where the crystal conducts best. With the transitions between bands, the lowest plasmon lies at 10.54 eV, where that polarisation's ε₁ rises through zero and ε₂, with the free electrons' part, is 1.2.", "For light polarised along b, the ε₂ of the transitions between bands is already over 1 at 0.3 eV, the lowest energy that is looked at, so no onset is given. A clear window, in which it stays under 1 just above the plasmon, is looked for only where the plasmon lies under 5 eV.", "At 633 nm, depending on the polarisation, it reflects 69% along a, 67% along b and 68% along c, a contrast of 3 points by the unrounded values.", "The absorption of a small sphere of it in water has no strong, clear peak between 0.5 and 5 eV, but rises to 34 μm² per μm³ by 5 eV. The sphere's plasmon needs ε₁ near −3.5 and a small ε₂."]}, "run_times": {"this_property": ["r²SCAN single point with independent-particle optics (16 atoms, 240 k-points, 120-point k-mesh for the optics, 275 bands, k·p interpolation between the k-points): 80 s on 16 vCPUs (AMD EPYC)."]}}